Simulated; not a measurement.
{"material": "amorphous Sb₃₂Ge₅Se₆₃", "nominal_atomic_percent": {"Ge": 5.0, "Sb": 32.0, "Se": 63.0}, "how_its_cells_were_made": "A learned potential (a NEP) cooled 6 melts of about 100 atoms (starting temperature 1200 K) at 0.7 K/ps, under 0.3 GPa, and another, PET-MAD, annealed them. VASP, in r²SCAN+rVV10 without spin, then relaxed each glass's atoms and volume at 0 K. The melts were cooled under a load, which was chosen to bring six trial glasses near their measured densities. So fast a quench leaves more disorder than a real glass has, and the composition may really crystallise or unmix.", "cell": "Number 5 of 6. One cell's values scatter about the glass's.", "atoms_in_the_cell": {"Ge": 5, "Sb": 32, "Se": 63}, "structure": {"method": "A learned potential's quench, last relaxed in r²SCAN+rVV10 by our DFT code.", "cubic_cell_side_angstrom": 14.463, "positions_angstrom": {"Ge": [[6.6, 14.26, 10.48], [11.63, 4.71, 13.41], [2.8, 4.8, 7.64], [2.92, 6.25, 2.55], [5.67, 0.07, 6.2]], "Sb": [[8.52, 9.85, 4.0], [11.02, 9.05, 1.2], [9.01, 0.81, 2.55], [11.23, 11.01, 8.99], [2.67, 2.95, 0.17], [8.44, 7.06, 6.94], [12.67, 1.0, 3.33], [4.17, 12.68, 14.33], [0.52, 8.91, 3.81], [11.8, 7.88, 5.64], [3.05, 12.44, 7.53], [13.94, 0.54, 13.6], [2.89, 2.21, 5.4], [12.14, 11.51, 12.93], [12.57, 14.4, 8.64], [6.15, 6.2, 9.55], [10.09, 7.22, 10.44], [5.66, 2.09, 13.31], [1.77, 13.18, 3.48], [12.23, 3.48, 9.91], [8.87, 12.04, 11.68], [7.58, 8.4, 12.89], [5.46, 11.94, 3.53], [7.86, 4.94, 0.52], [13.83, 12.09, 6.15], [4.88, 11.05, 10.64], [10.11, 3.76, 5.13], [0.15, 7.26, 13.67], [14.13, 4.95, 4.89], [5.4, 8.57, 1.61], [6.68, 2.94, 7.95], [2.4, 6.37, 10.77]], "Se": [[7.85, 8.47, 9.84], [5.45, 9.33, 4.07], [11.19, 11.94, 6.58], [5.83, 6.96, 7.05], [13.54, 9.39, 0.48], [10.53, 0.49, 4.7], [2.66, 1.89, 12.1], [4.59, 1.49, 1.17], [8.13, 2.47, 14.12], [13.46, 4.02, 0.33], [14.1, 9.09, 6.25], [10.29, 11.39, 0.32], [2.43, 7.77, 0.8], [1.7, 14.27, 12.4], [2.21, 7.14, 4.67], [10.5, 2.15, 8.48], [5.53, 12.2, 6.73], [13.91, 1.51, 10.21], [4.05, 4.21, 9.55], [3.15, 10.23, 8.87], [10.9, 13.63, 11.95], [11.24, 1.05, 1.15], [6.98, 13.59, 12.74], [2.52, 11.55, 1.62], [7.99, 12.36, 4.21], [9.2, 6.26, 4.54], [13.7, 12.38, 3.49], [10.4, 5.46, 0.8], [2.33, 11.23, 5.2], [1.83, 6.87, 8.28], [6.27, 11.56, 1.02], [10.15, 8.75, 12.54], [12.57, 5.54, 6.83], [12.23, 3.7, 3.41], [5.26, 6.1, 2.59], [11.91, 8.5, 8.94], [5.17, 0.7, 4.04], [1.07, 3.25, 7.18], [4.6, 7.74, 10.95], [8.6, 9.62, 6.56], [13.95, 12.57, 14.39], [13.04, 7.03, 3.4], [4.04, 1.21, 7.55], [13.98, 0.33, 6.5], [7.8, 0.86, 6.87], [0.84, 1.12, 1.28], [13.59, 12.07, 9.48], [8.16, 12.92, 9.33], [7.95, 8.11, 1.09], [3.53, 10.66, 12.82], [9.11, 4.14, 8.23], [1.01, 8.54, 11.65], [8.33, 3.22, 3.31], [11.19, 10.11, 3.63], [0.7, 4.43, 13.22], [4.15, 4.49, 5.67], [12.62, 6.38, 12.04], [1.86, 4.14, 2.46], [7.05, 2.12, 10.43], [4.32, 13.6, 10.18], [7.73, 5.83, 12.47], [4.55, 4.48, 13.48], [10.69, 3.1, 11.99]]}}, "density": {"method": "The volume that VASP's r²SCAN+rVV10 gave after the learned potential's quench.", "known_error": "It was about 4% under the measured density in 32 chalcogenide glasses and films.", "g_per_cm3": 5.07}, "thermal_conductivity": {"method": "Calculated by the harmonic theory of Allen and Feldman, in r²SCAN+rVV10 without spin, by our plane-wave PAW DFT code. That relaxed the cell's atoms again at its volume, to 0.003 eV/Å, and found its force constants by perturbation theory, at 300 eV and Γ. They were interpolated to 4×4×4 wavevectors. The long-ranged forces of the Born charges are left out in this cell, where the filled and empty levels at that k-point, which may be a defect's, lie within 0.5 eV, and the levels there are smeared by 0.05 eV. A mode's diffusivity sums its couplings to the others by the heat flux, and we gave that sum's delta function a Gaussian's standard deviation of 0.34 meV, which is four spacings of the lower half of the modes. The modes have Bose–Einstein statistics, and the structure is frozen at every temperature. Anharmonicity, the long free paths of sound waves, any electrons' heat and a film's interfaces are left out.", "known_error": "It usually reads low, and it failed its check on changes. For about 35 chalcogenide glasses and films at room temperature, it gave a median of about 0.75 of the measured value, and 0.6 to 1.15 for eight in ten. Most bulk selenides read about 0.7, as did Ge₂Sb₂Te₅, the best-measured film, while one laboratory's films and two Te-rich glasses mostly read high. It followed the changes among bulk Ge–Ga–Se glasses, but among like tellurides it did worse than assuming none. Other temperatures are unchecked, and many such glasses soften or crystallise below 600 K.", "at_300_k_w_per_m_k": 0.164, "along_x_y_and_z_at_300_k_w_per_m_k": [0.161, 0.156, 0.173], "by_temperature_w_per_m_k": {"100 K": 0.148, "150 K": 0.157, "200 K": 0.161, "250 K": 0.162, "300 K": 0.164, "400 K": 0.165, "500 K": 0.165, "600 K": 0.165}}, "run_times": ["r²SCAN+rVV10 relaxation, perturbation theory and Allen–Feldman sums in our DFT code (100 atoms): 971 s on 16 vCPUs (AMD EPYC)."]}